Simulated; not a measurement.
{"formula": "Cu2SiSeS2", "space_group": "Imm2", "property": "self-trapping of a carrier as a small polaron", "of": {"carrier": "hole"}, "method": {"name": "r²SCAN supercell at one k-point, searched from several distortions in PBEsol, with the carrier's self-interaction avoided by taking its energy from an orbital of the distorted, neutral cell and its forces from a run with a twentieth of it", "program": "VASP 6.6.1, with our DFT code for the permittivities", "known_error": "In 34 cases in oxides and halides, of which only three were free holes, it agreed with measurement on whether a carrier traps itself."}, "notes": ["A starting distortion around a single atom was calculated for Cu, S and Se, and for no other element.", "The remaining notes are on the crystal's structure and ground state.", "r²SCAN puts Cu's and Ag's filled d levels too high, so such a compound's gap is typically 0.6 to 1.1 eV too narrow, and can close."], "caution": "Some of these results are doubtful; see the notes after them.", "values": {"trapping_energy_eV": 0.0}, "structure": {"cell": {"a": 3.745, "b": 11.056, "c": 5.371}, "sites": [["Cu", "4d", 0, 0.3252, 0], ["Si", "2a", 0, 0, 0.0602], ["Se", "2b", 0, 0.5, 0.2856], ["S", "4d", 0, 0.1631, 0.2632]], "relaxed_in": "r²SCAN", "starting_structure": "a calculated one, made by putting other elements into a structure from the Materials Project or the Crystallography Open Database and relaxing it with the learned potential PET-OMat"}, "ground_state": {"method": "r²SCAN", "program": "our DFT code", "energy_above_hull_meV_per_atom": 5, "magnetic_order": "none"}, "notes_on_the_results": {"notes": ["The supercell has 54 atoms, and its images lie 11.1 Å apart. In that cell, at one mean-value k-point, away from Γ, VASP relaxed six starting distortions with PBEsol, in which none bound the hole, and then the likeliest of them with r²SCAN. In r²SCAN, at that k-point, the undistorted cell's highest filled orbital is 72% on Cu and 27% on S, counting only what lies within spheres about the atoms.", "No self-trapped hole was found. From the likeliest starting structure it spread too far to count as localised in both functionals, even when the forces that it exerts on the atoms were artificially increased. So the trapping energy is given as 0. A large polaron, wider than the cell, isn't ruled out.", "Another form of this crystal is 5 meV per atom lower, so this one may be unstable to a distortion that this supercell can't hold."]}, "run_times": {"this_property": ["Our DFT code, r²SCAN single point (6 atoms, 72 k-points): 6 s on 4 vCPUs (Intel Xeon 6975P-C).", "Our DFT code, r²SCAN DFPT Γ-point phonons, permittivity and Born charges with their ground state (6 atoms, 320 k-points, further k-points of its own for the field's response): 2.4 min on 4 vCPUs (Intel Xeon 6975P-C)."]}}